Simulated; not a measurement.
{"formula": "YAuIn", "space_group": "P-62m", "property": "relaxed structure and formation energy", "method": {"name": "r²SCAN", "program": "our DFT code", "known_error": "On alloys and other crystals with few anions or none in our tests, it missed measured formation enthalpies by 0.05 eV per atom and volumes by 1.5% on average."}, "notes": ["A learned potential took the relaxation's first steps, and DFT finished it. No distortion of lower symmetry was looked for, except any that an order of spins or orbitals brings, so the crystal may be unstable against one.", "The values with spin–orbit coupling rest on a further run, with no atom moved. All the others leave it out. In our tests on six compounds, our DFT code and VASP differed by 0.01 eV per atom on average in the coupling's effect on the formation energy.", "The hull is built from a list of measured and predicted phases of these elements, in the same method. Most of those were relaxed by a learned potential and then loosely by DFT, which in a few left the potential's cell as it was.", "In our tests the cohesive energies of 22 transition metals missed by 0.4 eV per atom on average, and a compound carries its elements' errors in proportion.", "The states at the Fermi level are averaged over about 0.1 eV.", "A label such as Au1 counts that element's sites, in the structure's order.", "The formation energy is relative to hcp Y (ferromagnetic in r²SCAN, unlike the real metal; the moments lower it by about 40 meV per atom), fcc Au and tetragonal In."], "structure": {"cell": {"a": 7.756, "c": 3.935}, "sites": [["Y", "3f", 0.4034, 0, 0], ["Au", "1a", 0, 0, 0], ["Au", "2d", "1/3", "2/3", 0.5], ["In", "3g", 0.7378, 0, 0.5]], "relaxed_in": "r²SCAN", "before_relaxation": {"source": "a measured one from the Crystallography Open Database", "space_group": "P-62m", "cell": {"a": 7.691, "c": 3.907}, "sites": [["Y", "3f", 0.415, 0, 0], ["Au", "1a", 0, 0, 0], ["Au", "2d", "1/3", "2/3", 0.5], ["In", "3g", 0.755, 0, 0.5]]}}, "values": {"formation_energy_eV_per_atom": -0.871, "energy_above_hull_meV_per_atom": 0, "cohesive_energy_eV_per_atom": 4.18, "band_gap_eV": 0.0, "states_at_fermi_level_per_eV_per_atom": 0.34, "unenhanced_sommerfeld_coefficient_mJ_per_K2_per_mol_of_atoms": 0.79, "density_g_per_cm3": 9.74, "volume_Å3_per_atom": 22.78, "magnetic_order": "none", "formation_energy_with_spin_orbit_eV_per_atom": -0.898, "band_gap_with_spin_orbit_eV": 0.0, "states_at_fermi_level_with_spin_orbit_per_eV_per_atom": 0.32, "dimensions_of_bonding": 3, "is_polar": false, "nearest_neighbours_Å": {"Au–In": 2.83, "Y–Au": 3.07}, "neighbours": {"Y": "5 Au (4 at 3.07 and 1 at 3.13 Å) and 6 In (2 at 3.26 and 4 at 3.38 Å)", "Au1": "6 In at 2.83 Å and 3 Y at 3.13 Å", "Au2": "3 In at 2.90 Å and 6 Y at 3.07 Å", "In": "4 Au (2 at 2.83 and 2 at 2.90 Å) and 6 Y (2 at 3.26 and 4 at 3.38 Å)"}, "shortest_distances_of_other_pairs_Å": {"In–In": 3.52, "Y–Y": 3.93, "Au–Au": 3.93}, "lowest_mixture_of_other_formulas": [{"formula": "Y2Au2In", "space_group": "P4/mbm", "share_of_atoms": 0.556, "formation_energy_eV_per_atom": -0.911, "structure_is_from": "the Materials Project"}, {"formula": "YIn3", "space_group": "Pm-3m", "share_of_atoms": 0.222, "formation_energy_eV_per_atom": -0.528, "structure_is_from": "the Materials Project"}, {"formula": "YAu2In", "space_group": "Fm-3m", "share_of_atoms": 0.222, "formation_energy_eV_per_atom": -0.774, "structure_is_from": "the Materials Project"}], "energy_above_that_mixture_meV_per_atom": -75}, "measured": ["Measured at an unlisted temperature: a = 7.691 Å and c = 3.907 Å (Zeitschrift für Metallkunde 68, 493, 1977; COD 1510198). The relaxed volume is 2.4% larger. In the measured cell, the relaxed fractional coordinates put every atom within 0.14 Å of its measured place.", "Measured: volume 22.24 Å³/atom (diffraction)."], "notes_on_the_results": {"notes": ["Learned potentials relaxed some other structures of this formula and put them higher, and DFT didn't calculate them, so one may still be lower. The nearest are in space groups Pnma and C2/m, and are estimated to lie about 45 and 70 meV per atom higher.", "The relaxed crystal is itself among the listed phases, one from the Materials Project, and the Materials Project or the COD lists a sample in its space group.", "No lower state came from starting with parallel spins."]}, "run_times": {"relaxation_and_ground_state": ["Our DFT code, r²SCAN single point, 5 runs (9 atoms): from 6 s (225 k-points, light settings) to 52 s (225 k-points, spin-polarised, light settings) on 4 vCPUs (AMD EPYC), summing to 2.2 min.", "Our DFT code, r²SCAN relaxation (9 atoms, 225 k-points, 6 steps): 2.2 min on 4 vCPUs (AMD EPYC).", "Our DFT code, r²SCAN relaxation (9 atoms, 588 k-points, 6 steps): 30 s on 16 vCPUs (AMD EPYC).", "Our DFT code, r²SCAN single point with band energies (9 atoms, 250 k-points, bands at 128 k-points): 11 s on 16 vCPUs (AMD EPYC).", "Our DFT code, r²SCAN single point with density of states (9 atoms, 128 k-points, 1,024-point k-mesh for the density of states): 44 s on 4 vCPUs (AMD EPYC).", "Our DFT code, r²SCAN+SOC single point with density of states (9 atoms, 128 k-points, 1,024-point k-mesh for the density of states): 1.8 min on 16 vCPUs (AMD EPYC).", "Together these used 61 vCPU-minutes."]}}